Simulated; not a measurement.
{"formula": "RbNaS", "space_group": "P4/nmm", "property": "point defect", "of": {"defect": "Ca on Na's site"}, "method": {"name": "HSE06 supercell at one k-point, with the atoms held where r²SCAN+rVV10 left them after a search in PBEsol, and corrected for its size", "program": "VASP 6.6.1, with our DFT code for the band gap and the permittivities, and pydefect 0.10.1 for the correction"}, "notes": ["Charges from +1 to −1 were calculated, in a supercell of 48 atoms whose images lie 12.0 Å apart. There, at one mean-value k-point, away from Γ, VASP relaxed ten defect structures with PBEsol, and then, with r²SCAN+rVV10, the best at each charge that the defect held. A relaxation stops, often at its first step in the second functional, once it is predicted to gain under 4 meV more in the first or 8 meV in the second, and that gain is counted. One that runs out of steps may have up to 50 meV left. The size correction (after Kumagai and Oba) uses a static permittivity of 6.9 to 7.6 by axis.", "Only the nearest neighbours are listed, so longer bonds may be left out.", "The remaining notes are on the crystal's structure and ground state.", "The gap in r²SCAN+rVV10 is typically 20 to 30% too narrow, by our tests."], "caution": "Some of these results are doubtful; see the notes after them.", "values": {"host_band_gap_eV": 3.46, "stable_charges": [1, 0], "further_charges_may_be_stable": true, "transition_levels": [{"charges": "+1/0", "above_valence_band_eV": 3.39, "below_conduction_band_eV": 0.08, "kind": "shallow donor"}]}, "structure": {"origin_choice": 2, "cell": {"a": 4.664, "c": 7.508}, "sites": [["Rb", "2c", 0.25, 0.25, 0.3509], ["Na", "2a", 0.75, 0.25, 0], ["S", "2c", 0.25, 0.25, 0.7943]], "relaxed_in": "r²SCAN+rVV10", "starting_structure": "a measured one from the Crystallography Open Database"}, "ground_state": {"method": "r²SCAN+rVV10", "program": "our DFT code", "energy_above_hull_meV_per_atom": 0, "magnetic_order": "none"}, "notes_on_the_results": {"notes": ["VASP then ran HSE06 on two of the defect's structures and on the perfect cell, with the atoms held. Those are the states that were stable in r²SCAN or might become so, and the hybrid hasn't tested any other charge. The valence-band top is the perfect cell's highest level, moved by r²SCAN's step from its k-point to the true top, and the gap of 3.5 eV is HSE06's by our DFT code.", "As the Fermi level rises through the gap, the defect's charge goes from +1 to 0. (+1/0) is shallow: no deeper state of its electron was found, and a hydrogen-like model with a calculated band mass of 0.3 free-electron masses binds it by roughly 0.076 eV. No negative state was found to be stable in the gap.", "Counting from the valence-band top, the study from r²SCAN+rVV10's energies, in the same gap, has (+1/0) shallow, about 0.076 eV from the conduction-band bottom by a hydrogen-like model.", "At a charge of +1, it has 4 S at 2.73 Å and 4 Na at 3.38 Å, where Na had 4 S at 2.80 Å and 4 Na at 3.30 Å.", "In HSE06 some of the charge is in a band at a charge of 0, so that state is left out.", "At a charge of −1 the extra electrons spread widely from each of the search's usual starting structures that settled in PBEsol, whose conduction band lies too low. So four distorted starting structures were relaxed again at a k-point where that band lies 0.87 eV higher. None gave a settled structure with those electrons localised in the gap. A DX centre isn't ruled out.", "These further numbers aren't settled. A state at a charge of 0 isn't counted, since some of the charge is in a band. If it is counted, then by HSE06's own states, at +1 and 0, (+1/0) lies 0.09 eV inside the conduction band. The energy of so spread an electron depends on the cell. At its one k-point, the perfect crystal's lowest empty level lies 0.53 eV above the conduction-band bottom, and the electron gains up to 0.10 eV by exchange with itself.", "A shallow level's depth isn't the hybrid's own, since the model takes its mass and permittivity from the study in r²SCAN. HSE06 often makes so wide a gap too narrow, by a few tenths of an eV or, in the widest, by over 2 eV, so levels may lie further from one edge or both than is given, and one just inside the true gap may be missed.", "The remaining notes are on the crystal's structure and ground state.", "Learned potentials relaxed some other structures of this formula and put them higher, and DFT didn't calculate them, so one may still be lower."], "on_the_method": {"known_error": "Twenty donors' levels were 0.13 eV from measured ones on average, but the eight deeper than 0.1 eV were 0.3 off and the worst 1.2."}}, "run_times": {"this_property": ["Our DFT code, r²SCAN single point, 2 runs (6 atoms): 6 s (75 k-points) and 9 s (256 k-points) on 4 vCPUs (AMD EPYC).", "Our DFT code, r²SCAN single point with band energies, 3 runs (6 atoms, 75 k-points): from 4 s (bands at 5 k-points) to 10 s (bands at 63 k-points) on 4 vCPUs (AMD EPYC), summing to 22 s.", "Our DFT code, HSE06 single point (6 atoms, 32 k-points): 8 s on 16 vCPUs (Intel Xeon).", "Our DFT code, r²SCAN single point with band energies (6 atoms, 128 k-points, bands at 4 k-points): 5 s on 4 vCPUs (Intel Xeon).", "Our DFT code, r²SCAN DFPT Γ-point phonons, permittivity and Born charges with their ground state (6 atoms, 75 k-points, further k-points of its own for the field's response): 22 s on 4 vCPUs (Intel Xeon).", "pydefect, finite-size charge corrections, 10 runs: 1 to 4 s each on 4 vCPUs, summing to 29 s.", "Its runs, timed or not, include those on the perfect crystal, and the semilocal search for the defect's structures."]}}